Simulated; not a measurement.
{"formula": "SrCoF6", "space_group": "C2/m", "property": "Bader charges", "method": {"name": "r²SCAN+U (U = 2.3 eV on Co), with Bader's analysis of the density", "program": "our DFT code", "known_error": "In our tests on over 100 crystals, our DFT code's and VASP's mean charges of an element differed by 0.01 e in the median, and by about 0.3 e at most, in perchlorates, where our DFT code's match a calculation with all the electrons."}, "notes": ["A Bader charge is not an oxidation state: in a salt it's usually smaller, and in an alloy it also counts how the atoms share the space.", "Our own script averages the atoms' charges, and gives any maximum of the density on a bond between two like atoms of a non-metal or metalloid to those atoms.", "The remaining notes are on the crystal's structure and ground state.", "In our tests on five chlorides and bromides, the gap in r²SCAN with a U was up to 1.5 eV too narrow. We have tested no fluoride, whose gap may be several eV too narrow.", "r²SCAN+U can choose the wrong magnetic order, or give one to a crystal that really has none.", "With a U, an order of the d orbitals can distort a crystal far more than it really does."], "values": {"mean_charges_e": {"Sr": 1.78, "Co": 2.01, "F": -0.63}, "mean_basin_volumes_Å3": {"Sr": 16.1, "Co": 6.1, "F": 12.5}}, "structure": {"cell": {"a": 6.077, "b": 7.145, "c": 4.614, "beta": 104.02}, "sites": [["Sr", "2a", 0, 0, 0], ["Co", "2d", 0, 0.5, 0.5], ["F", "4i", 0.2224, 0, 0.5705], ["F", "8j", 0.1037, 0.3272, 0.7767]], "relaxed_in": "r²SCAN+U (U = 2.3 eV on Co)", "starting_structure": "a calculated one, made by putting other elements into a structure from the Materials Project or the Crystallography Open Database and relaxing it with the learned potential PET-OMat"}, "ground_state": {"method": "r²SCAN+U", "program": "our DFT code", "energy_above_hull_meV_per_atom": 0, "magnetic_order": "antiferromagnetic"}, "notes_on_the_results": {"notes": ["The remaining notes are on the crystal's structure and ground state.", "The crystal's structure is within 0.1 Å of space group R-3m.", "The crystal's relaxation began in space group R-3m with 8 atoms in the primitive cell, and didn't keep that symmetry."]}, "run_times": {"this_property": ["Our DFT code, r²SCAN+U single point with Bader charges (16 atoms, 216 k-points, spin-polarised): 83 s on 16 vCPUs (AMD EPYC)."]}}